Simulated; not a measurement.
{"formula": "YTaO4", "space_group": "I4_1/a", "property": "point defect", "of": {"defect": "interstitial Y"}, "method": {"name": "HSE06 supercell at one k-point, with the atoms held where r²SCAN left them after a search in PBEsol, and corrected for its size", "program": "VASP 6.6.1, with our DFT code for the band gap and the permittivities, and pydefect 0.10.1 for the correction"}, "notes": ["Charges from +3 to −3 were calculated, in a supercell of 60 atoms whose images lie 9.9 Å apart. There, at one mean-value k-point, away from Γ, VASP relaxed 17 defect structures with PBEsol, and then, with r²SCAN, the best at each charge that the defect held. A relaxation stops, often at its first step in the second functional, once it is predicted to gain under 4 meV more in the first or 8 meV in the second, and that gain is counted. One that runs out of steps may have up to 50 meV left. The size correction (after Kumagai and Oba) uses a static permittivity of 15 to 21 by axis.", "Each charge's spin was chosen at a k-point that splits degenerate levels, and in PBEsol unless another came close there, so a higher one may be the true one. Only its likeliest places were calculated, so a lower one may have been missed. Only the nearest neighbours are listed, so longer bonds may be left out.", "The remaining notes are on the crystal's structure and ground state.", "In a wide-gap oxide of Ti, V, Nb, Ta, Mo or W, the gap in r²SCAN is typically 0 to 15% below the measured edge of absorption, by our tests."], "caution": "Some of these results are doubtful; see the notes after them.", "structure": {"origin_choice": 2, "cell": {"a": 5.198, "c": 10.96}, "sites": [["Y", "4a", 0, 0.25, 0.125], ["Ta", "4b", 0, 0.25, 0.625], ["O", "16f", 0.1793, 0.0015, 0.7156]], "relaxed_in": "r²SCAN", "starting_structure": "a guess, made by putting other elements into another crystal's structure, and relaxing or resizing it with learned potentials"}, "values": {"host_band_gap_eV": 6.06, "stable_charges": null, "transition_levels": [{"charges": "+3/+2", "above_valence_band_eV": 4.17, "below_conduction_band_eV": 1.89}, {"charges": "+2/+1", "above_valence_band_eV": 4.34, "below_conduction_band_eV": 1.71}, {"charges": "+1/0", "above_valence_band_eV": 4.44, "below_conduction_band_eV": 1.61}, {"charges": "0/-1", "above_valence_band_eV": null, "below_conduction_band_eV": null}, {"charges": "-1/-2", "above_valence_band_eV": null, "below_conduction_band_eV": null}, {"charges": "-2/-3", "above_valence_band_eV": null, "below_conduction_band_eV": null}]}, "ground_state": {"method": "r²SCAN", "program": "our DFT code", "energy_above_hull_meV_per_atom": 15, "magnetic_order": "none"}, "notes_on_the_results": {"notes": ["VASP then ran HSE06 on seven of the defect's structures and on the perfect cell, with the atoms held. Those are the states that were stable in r²SCAN or might become so, and the hybrid hasn't tested any other charge. The valence-band top is the perfect cell's highest level, moved by r²SCAN's step from its k-point to the true top, and the gap of 6.1 eV is HSE06's by our DFT code. These values leave out spin–orbit coupling, which narrows the ground state's gap by 0.02 eV.", "The study in r²SCAN has these doubts. At a charge of −1, but for the move of the conduction-band bottom to HSE06's, electrons are bound hardly more deeply than in the perfect crystal, if at all, and may lie on the host. So that charge isn't counted. Whether a charge more negative than 0 is stable isn't known, since that turns on an energy that this method can't give. The hybrid ran only on its structures, so a level beside a charge of −1 isn't settled here either.", "As the Fermi level rises through the gap, the defect's charge seems to go from +3 to +2, then +1, then 0, then −1, then −2, then −3. (+3/+2) lies 4.17 eV above the valence-band top and 1.89 eV below the conduction-band bottom. (+2/+1) lies 4.34 eV above the valence-band top and 1.71 eV below the conduction-band bottom. (+1/0) lies 4.44 eV above the valence-band top and 1.61 eV below the conduction-band bottom. (0/−1) isn't settled, and came out 5.09 eV above the valence-band top and 0.96 eV below the conduction-band bottom. (−1/−2) isn't settled, and came out 5.38 eV above the valence-band top and 0.67 eV below the conduction-band bottom. (−2/−3) isn't settled, and came out 5.83 eV above the valence-band top and 0.22 eV below the conduction-band bottom.", "Counting from the valence-band top, the study from r²SCAN's energies, in the same gap, has (+3/+2) at 3.99 eV; (+2/+1) at 4.24 eV; (+1/0) at 4.56 eV; (0/−1) at 5.06 eV; (−1/−2) at 5.25 eV; (−2/−3) at 5.82 eV. Not all of that study's levels are settled.", "At a charge of +3, it has 6 O at 2.13 to 2.20 Å. At a charge of +2, with one unpaired electron and 65% of the atoms' spin on one Y and two Ta, it has 6 O at 2.17 to 2.26 Å. At a charge of +1, it has 8 O at 2.22 to 2.68 Å. At a charge of 0, with one unpaired electron and 80% of the atoms' spin on three Ta, it has 6 O at 2.27 to 2.31 Å. At a charge of −1, with two unpaired electrons and 78% of the atoms' spin on three Ta, it has 6 O at 2.30 Å.", "That near the conduction-band bottom, and at so high a charge, (−2/−3) may not lie in the gap at all, given the error of the correction for the cell's size.", "In r²SCAN another spin lay about as low at a charge of −1. The hybrid wasn't run with that spin, so such a charge may be more stable than it seems here.", "The charges +2 and +1 are stable by 0.08 eV at most, which is within this method's error, so they may not all be stable. In such a compound of Ta, HSE06's gap may be too wide as well as too narrow, and the levels' depths err with it.", "The remaining notes are on the crystal's structure and ground state.", "The crystal lies 15 meV per atom above another structure of this formula, a measured one (COD 1535553) in space group P2/c."], "on_the_method": {"known_error": "This sort of defect wasn't checked systematically, but donors' levels deeper than 0.1 eV were 0.3 eV from measured ones on average, and anion vacancies' 0.5 eV."}}, "run_times": {"this_property": ["Our DFT code, r²SCAN single point (12 atoms, 75 k-points): 7 s on 4 vCPUs (Intel Xeon).", "Our DFT code, HSE06 single point with band energies (12 atoms, 32 k-points, bands at 4 k-points): 28 s on 16 vCPUs (Intel Xeon).", "Our DFT code, r²SCAN single point with band energies (12 atoms, 128 k-points, bands at 4 k-points): 9 s on 4 vCPUs (Intel Xeon).", "Our DFT code, r²SCAN DFPT Γ-point phonons, permittivity and Born charges with their ground state (12 atoms, 75 k-points, further k-points of its own for the field's response): 15 s on 16 vCPUs (AMD EPYC).", "pydefect, finite-size charge corrections, 28 runs: 2 to 5 s each on 4 vCPUs, summing to 69 s.", "Its runs, timed or not, include those on the perfect crystal, and the semilocal search for the defect's structures."]}}